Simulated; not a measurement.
{"formula": "Sc5Zn2Te", "space_group": "I4/mcm", "property": "magnetic ground state among collinear orders", "method": {"name": "r²SCAN", "program": "dft", "known_error": "On metals with no moment on V to Ni or in an f shell in our tests, it told rightly whether a magnet has a net moment or is an antiferromagnet in 4 of 7, gave moments to 7 of 18 that have no magnetic order, and made weak magnets' moments several times too large. Its competing phases and elements may have used any of our builds. Put on one zero, their energies agreed within 0.13 meV per atom in nine of ten, but about one magnetic run in fifty ended in another state."}, "notes": ["The moments are spins alone, and a site's is that within a sphere whose radius is about 0.4 of its atom's shortest bond.", "A label such as Sc1 counts that element's sites, in the structure's order.", "The values with spin–orbit coupling rest on a further run, with no atom moved and the spins started along c. All the others leave it out.", "The polarisation is averaged over about 0.1 eV."], "caution": "Some of these results are doubtful; see the notes after them.", "structure": {"cell": {"a": 7.576, "c": 11.838}, "sites": [["Sc", "4c", 0, 0, 0], ["Sc", "16l", 0.1542, 0.6542, 0.1431], ["Zn", "8h", 0.3608, 0.8608, 0], ["Te", "4a", 0, 0, 0.25]], "relaxed_in": "r²SCAN", "starting_structure": "a calculated one from the Alexandria database"}, "values": {"magnetic_order": "ferromagnetic", "kind_of_order_is_decided_in_this_method": true, "net_moment_μB_per_formula_unit": 1.46, "magnetisation_T": 0.1, "site_moments_μB": {"Sc1": 0.27, "Sc2": 0.15}, "spin_polarisation_at_fermi_level_percent": 42, "with_spin_orbit": {"sizes_of_spin_moments_μB": {"Sc": {"from": 0.14, "to": 0.26}}, "net_spin_moment_μB_per_formula_unit": 1.4}, "without_it_on_the_same_k_points": {"sizes_of_spin_moments_μB": {"Sc": {"from": 0.14, "to": 0.26}}, "net_spin_moment_μB_per_formula_unit": 1.4}, "list_of_orders": [{"order": "parallel spins", "energy_meV_per_magnetic_atom": 0}, {"order": "spins opposed in none of the Sc1–Sc1 pairs at 5.36 Å and all at 5.92 Å", "energy_meV_per_magnetic_atom": 6.1}, {"order": "spins opposed in all of the Sc1–Sc1 pairs at 5.36 Å and all at 5.92 Å", "energy_meV_per_magnetic_atom": 10.4}, {"order": "spins opposed in all of the Sc1–Sc1 pairs at 5.36 Å and none at 5.92 Å (0.3 μB on only 1/5 of the Sc)", "energy_meV_per_magnetic_atom": 10.4}]}, "ground_state": {"method": "r²SCAN", "program": "dft", "energy_above_hull_meV_per_atom": 23}, "notes_on_the_results": {"notes": ["By their coarse meshes of k-points, the list's energies can be several meV off.", "The pairs that Te bridges at over 140° are Sc–Te–Sc at 5.92 Å (142 to 180°). DFT often gives a metal weak moments that the real one lacks, so this one's may not be real.", "This is the lowest state found from 15 collinear starts. The list's distances and energies, per Sc, are from rougher runs with fewer k-points, on the structure relaxed from parallel spins. With the full k-points, and relaxed only where that promised a gain, the best other state lies 5.0 meV per Sc higher. The list leaves out further states, from +10.6 up."]}}